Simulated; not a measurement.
{"formula": "Ba2GeO4", "space_group": "P2_1/c", "property": "Seebeck coefficient against doping and temperature", "of": {"carriers": "electrons"}, "method": {"name": "Boltzmann equation at a constant relaxation time, on HSE06's bands with spin–orbit coupling, as our own script fitted them to its levels and r²SCAN's", "program": "The DFT code and BoltzTraP2 26.3.1", "known_error": "In our only tests with gaps over 1 eV in r²SCAN, on three oxides and TiCoSb, whose gaps reach 2.2 eV, it fell short of all 14 measured coefficients, typically by a third. Our checks add no k-points between the lines that a note describes, so a value can occasionally be off by several times what they show, above all where many bands cross near an edge, as in a supercell."}, "notes": ["Each mass is that of one parabolic band with as many electrons and the same conductivity or Seebeck coefficient.", "The values without an axis are for grains of all orientations side by side. In so low a symmetry the axes are the conductivity's principal ones, which are found anew at each doping and temperature.", "While one sign of carrier conducts, the coefficient depends on how the relaxation time changes with energy, and not on its length. The second set of values has scattering in proportion to the density of states, which in doped crystals missed measurements by more, nearly always falling short, and sometimes had the wrong sign.", "The highest power factor is sought among the dopings of 10¹⁷ to 10²¹ per cm³ that give the coefficient the carriers' own sign, and leave the Fermi level within 0.5 eV of the gap.", "Doping only moves the Fermi level in the static crystal's bands, which is crude at 10²¹ per cm³. Phonon drag and polarons are left out, and whether the crystal can be so doped or so heated isn't calculated.", "The remaining notes are on the crystal's structure and ground state.", "The gap in r²SCAN is typically 20 to 30% too narrow, by our tests."], "caution": "Some of these results are doubtful; see the notes after them.", "values": {"net_doping_per_cm3": [1e+18, 1e+19, 1e+20, 1e+21], "seebeck_coefficient_microvolt_per_K": {"300 K": [-373, -185, -55, null], "600 K": [-464, -269, -104, null], "900 K": [-518, -322, -143, null]}, "seebeck_coefficient_with_scattering_by_density_of_states_microvolt_per_K": {"300 K": [-328, -145, -33, null], "600 K": [-414, -222, -67, null], "900 K": [-465, -270, -97, null]}, "seebeck_coefficient_by_axis_microvolt_per_K": {"best conducting": {"300 K": [-374, -186, -56, null], "600 K": [-465, -271, -106, null], "900 K": [-520, -324, -146, null]}, "second": {"300 K": [-373, -185, -55, null], "600 K": [-463, -269, -104, null], "900 K": [-517, -321, -143, null]}, "third": {"300 K": [-372, -184, -55, null], "600 K": [-462, -268, -102, null], "900 K": [-515, -319, -141, null]}}, "conductivity_over_relaxation_time_1e18_per_ohm_m_s": {"300 K": [0.07, 0.7, 6.5, null], "600 K": [0.068, 0.67, 6.3, null], "900 K": [0.065, 0.64, 6.1, null]}, "conductivity_over_relaxation_time_by_axis_1e18_per_ohm_m_s": {"best conducting": {"300 K": [0.076, 0.76, 7.1, null], "600 K": [0.074, 0.73, 7.0, null], "900 K": [0.071, 0.71, 6.8, null]}, "second": {"300 K": [0.068, 0.68, 6.3, null], "600 K": [0.066, 0.65, 6.1, null], "900 K": [0.063, 0.63, 5.9, null]}, "third": {"300 K": [0.067, 0.66, 6.0, null], "600 K": [0.063, 0.63, 5.8, null], "900 K": [0.06, 0.6, 5.6, null]}}, "fermi_level_above_the_conduction_band_bottom_eV": {"300 K": [-0.05, 0.03, 0.19, null], "600 K": [-0.15, -0.02, 0.17, null], "900 K": [-0.27, -0.09, 0.15, null]}, "conductivity_mass_in_electron_masses": {"300 K": [0.4, 0.4, 0.44, null], "600 K": [0.42, 0.42, 0.45, null], "900 K": [0.43, 0.44, 0.46, null]}, "seebeck_mass_in_electron_masses": {"300 K": [0.39, 0.39, 0.4, null], "600 K": [0.4, 0.4, 0.41, null], "900 K": [0.4, 0.4, 0.41, null]}, "highest_power_factor_over_relaxation_time_1e10_W_per_m_K2_s": {"300 K": 2.6, "600 K": 7.1, "900 K": 13}, "doping_at_that_power_factor_per_cm3": {"300 K": 2e+19, "600 K": 6e+19, "900 K": 1e+20}, "seebeck_coefficient_at_that_power_factor_microvolt_per_K": {"300 K": -131, "600 K": -134, "900 K": -138}, "gap_of_these_bands_eV": 5.82}, "structure": {"cell": {"a": 6.01, "b": 7.61, "c": 11.832, "beta": 118.13}, "sites": [["Ba", "4e", 0.0355, -0.0012, 0.3028], ["Ba", "4e", 0.3192, 0.658, 0.5793], ["Ge", "4e", 0.336, 0.2209, 0.5805], ["O", "4e", 0.1459, 0.1805, 0.1399], ["O", "4e", 0.231, 0.1826, 0.9269], ["O", "4e", 0.299, 0.5074, 0.073], ["O", "4e", 0.3457, 0.7222, 0.3249]], "relaxed_in": "r²SCAN", "starting_structure": "a calculated one from the Alexandria database"}, "ground_state": {"method": "r²SCAN", "program": "dft", "energy_above_hull_meV_per_atom": 0, "magnetic_order": "none"}, "notes_on_the_results": {"notes": ["The bands are r²SCAN's, corrected by a fit to HSE06's own levels at 36 k-points. Near the edges the fit misses a point that is left out of it by about 3 meV, on average.", "The bands have a gap of 5.82 eV, against a gap of 4.88 eV in r²SCAN with spin–orbit coupling.", "Within 0.3 eV of their bottom, the conduction bands have minima at Γ (one valley).", "The sums count the calculated bands' states within 1.2 eV of the band edges, with BoltzTraP2's limit on the Fermi function's argument (fd._FD_XMAX) set to 60. For the second set, our script finds the mean squared velocity at each energy in bins of 0.005 meV, on up to eight randomly shifted k-meshes.", "BoltzTraP2 interpolated the bands from 452 k-points that symmetry leaves distinct, and misses further points near the edges by about 1 meV. The crystal's lattice planes lie up to 10.4 Å apart, so each k-point near a band edge was put on a line of 12 across the zone, at right angles to those planes. As a check, the sums were repeated with lines of half as many, and with a Fourier series that is smoother from one line to the next, each time with other random shifts. That changes the given tables of Seebeck coefficients and conductivities by 5% or less, with a coefficient's size taken as at least 86 μV/K and at most 500.", "A null Seebeck coefficient at one doping is where the Fermi level would lie over 0.5 eV beyond the gap, which wasn't calculated."]}, "run_times": {"this_property": ["r²SCAN+SOC single point with band energies, 7 runs (28 atoms, 24 k-points): from 18 s (bands at 5 k-points) to 78 s (bands at 54 k-points) on 16 vCPUs (AMD EPYC), summing to 5.0 min.", "Gaussian-process model of a hybrid's correction to the bands, 3 runs: 1 to 2 s each on 4 vCPUs (AMD EPYC), summing to 5 s.", "HSE06+SOC single point with band energies, 5 runs (28 atoms, 12 k-points, bands at 6 k-points, light settings): 77 s to 1.8 min each on 32 vCPUs (AMD EPYC), summing to 8.3 min.", "r²SCAN+SOC single point with band energies, 5 runs (28 atoms, 24 k-points): from 83 s to 3.7 min (both of those: bands at 60 k-points) on 16 vCPUs (Intel Xeon), summing to 11 min.", "BoltzTraP2, band interpolation and Boltzmann transport, 3 runs (28 atoms, 34 bands): from 28 s (305 irreducible k-points) to 32 s (452 irreducible k-points) on 4 vCPUs (AMD EPYC), summing to 89 s.", "BoltzTraP2, band interpolation and search for valleys (28 atoms, 34 bands, 157 irreducible k-points): 3 s on 4 vCPUs (AMD EPYC).", "Together these used 8.9 vCPU-hours."]}}